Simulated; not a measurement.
{"formula": "MnPO4", "space_group": "P-1", "property": "band gap and magnetic moments under pressure", "method": {"name": "r²SCAN+U (U = 1.7 eV on Mn), from cells of slightly less and more volume with the shape and atoms relaxed, at 0 K", "program": "dft", "known_error": "In our tests of r²SCAN on nine mostly stiff crystals without moments, the gap's dE/d ln V was on average 1.0 eV from the measured one and its dE/dP 7 meV per GPa, though a soft crystal's error per GPa can be many times that, and those tests say nothing of a magnet's slopes."}, "notes": ["The remaining notes are on the crystal's structure and ground state.", "In our tests on oxides, the gap in r²SCAN with a U missed measured ones by 0.5 eV on average, and was about as often too wide as too narrow.", "r²SCAN+U can choose the wrong magnetic order, or give one to a crystal that really has none."], "caution": "Some of these results are doubtful; see the notes after them.", "values": {"gap_slope_with_pressure_meV_per_GPa": 12.6, "gap_slope_with_log_volume_eV": -0.57, "least_direct_gap_slope_with_log_volume_eV": -1.53, "log_moment_slope_with_log_volume": 0.06, "hydrostatic_bulk_modulus_GPa": 45.7}, "structure": {"cell": {"a": 5.018, "b": 5.111, "c": 6.147, "alpha": 79.04, "beta": 88.83, "gamma": 73.01}, "sites": [["Mn", "2i", 0.133, 0.2671, 0.2028], ["P", "2i", 0.2895, 0.1432, 0.715], ["O", "2i", 0.1225, 0.3483, 0.8686], ["O", "2i", 0.1963, 0.8851, 0.7489], ["O", "2i", 0.2468, 0.3115, 0.4784], ["O", "2i", 0.4005, 0.9249, 0.2124]], "relaxed_in": "r²SCAN+U (U = 1.7 eV on Mn)", "starting_structure": "a calculated one from the Alexandria database"}, "ground_state": {"method": "r²SCAN+U", "program": "dft", "energy_above_hull_meV_per_atom": 40, "band_gap_eV": 1.55, "magnetic_order": "antiferromagnetic"}, "notes_on_the_results": {"notes": ["With 2% less and more volume (steps of 0.02 in ln V), and the shape and atoms relaxed, in the same magnetic order, the pressure changes by +0.96 and −0.87 GPa, which is a bulk modulus of 45.7 GPa. Each 1% of volume changes a by 0.49%, b by 0.55% and c by 0.14%, and the angles too.", "The r²SCAN+U gap changes by +9 meV when squeezed and by −14 meV when stretched, so dE/d ln V is −0.57 eV and dE/dP is 12.6 meV per GPa.", "The least direct gap changes by +28 meV when squeezed and by −33 meV when stretched, so its dE/d ln V is −1.53 eV and its dE/dP is 33.4 meV per GPa.", "The integral of the spin density's size, which is 0.70 μB per atom, changes by −0.13% when squeezed and by +0.13% when stretched, so d ln m/d ln V is 0.06.", "A slope of under 1 eV in the volume is within the method's error, so even its sign is unsure.", "The remaining notes are on the crystal's structure and ground state.", "The crystal lies 40 meV per atom above another structure of this formula, one built by analogy with a form of MnAsO₄, in space group P2_1/c."]}, "run_times": {"this_property": ["r²SCAN+U relaxation in a fixed cell, 11 runs (12 atoms, 252 k-points, spin-polarised): from 79 s (4 steps) to 2.5 min (6 steps) on 16 vCPUs (Intel Xeon), summing to 20 min.", "r²SCAN+U single point with band energies, 3 runs (12 atoms, 252 k-points, bands at 114 k-points, spin-polarised): 48 to 60 s each on 16 vCPUs (Intel Xeon), summing to 2.7 min.", "Together these used 6.1 vCPU-hours."]}}